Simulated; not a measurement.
{"formula": "Sc3AsS2", "space_group": "P-3m1", "property": "barrier to an atom's migration", "of": {"atom": "S", "mechanism": "interstitial", "path": "the easiest"}, "method": {"name": "r²SCAN in a supercell, on paths from nudged elastic bands in the learned potential PET-MAD", "program": "The DFT code, with UPET 0.3.1 and ASE 3.30 for the paths", "known_error": ""}, "notes": ["The barrier is the least energy, above the lowest form of one isolated interstitial, at which the hops that were found join into an endless path. The energy to make the interstitial, its binding to other defects, and zero-point motion are left out.", "The supercell has 54 atoms and repeats every 11.2 Å, with the crystal's lattice held. The interstitial is neutral, since the crystal is a metal.", "The potential's own figures and the hops' lengths come from structures that the learned potential PET-MAD relaxed and DFT didn't. The potential was trained on r²SCAN.", "The search follows a limited number of forms and hops, and can miss a lower path.", "Fixed settings of the search for hops, unless a run says otherwise: BFGS relaxes the defect's forms to 0.015 eV/Å or for 150 steps, whichever comes first. Each hop is first relaxed halfway along, in up to 5 of the roomiest ways past the atoms in between. Only hops that may bear on a barrier, and a few more, get a band, by one of those ways. Another way gets one only if its middle lies below that band's top, so a lower way can be missed. A band starts with 5 to 9 images between its ends, and has springs of 1 eV/Å² and the improved tangent. FIRE moves it to 0.3 eV/Å or for 25 steps, and then, with its top image climbing and looser limits for the others, to 0.04 eV/Å or for 80 steps. A band that passes a resting place is split there. A top image that hasn't settled is then moved on its own, by BFGS. A hop is given up if its ends relax to other places, if over 0.12 eV/Å is left on its top image, or if an atom jumps over 2.2 Å between images. In a larger cell BFGS relaxes each form and saddle to 0.01 eV/Å or for 110 steps, with a saddle kept from moving along its unstable mode, or along its band if none is found. It counts as lost there if its fastest atom's distance to one of its 4 nearest neighbours changes by over 0.3 Å. Any band still running 120 minutes into the search is stopped, and so is any relaxation at 180 minutes.", "Fixed settings of the denser bands in PET-MAD: up to 12 hops that still have no saddle, and may decide the easiest path or the barrier that was asked for, get such bands from two starts, and keep the lower. Those have 7 to 35 images between their ends, whatever number the run has set, and springs of 5 eV/Å². FIRE moves them whole for up to 250 steps, and only then do their top images climb, by BFGS. They are given up 220 minutes into the search, and in this potential the search's other two limits on time are 180 minutes longer than usual.", "Fixed settings of DFT's correction of a hop: it takes up to 10 quasi-Newton steps, which start from the potential's force constants and move no atom over 0.2 Å. They end once the next is predicted to change the energy by under 0.02 eV, or 0.06 after the last that is allowed, and that change is added. A saddle whose first forces reach 0.15 eV/Å (rms) is also tested by a step off it, if any step is left."], "caution": "Some of these results are doubtful; see the notes after them.", "values": {"barrier_eV": 0.68, "path_crosses_the_crystal": "in the ab plane", "hops_calculated_in_DFT": [{"between": "form A and form D", "atoms_move_by_Å": [1.56, 1.24], "saddle_above_the_lowest_form_eV": 0.67}, {"between": "form B and form D", "atoms_move_by_Å": [1.35, 0.93], "saddle_above_the_lowest_form_eV": 0.68}, {"between": "form B and form B", "atoms_move_by_Å": [2.3, 2.29], "saddle_above_the_lowest_form_eV": 0.81}], "energy_above_the_lowest_form_eV": {"form A": 0.0, "form B": 0.03, "form D": 0.64}, "neighbours_of_the_atom_that_moves_farthest": {"at_the_limiting_saddle": "3 Sc at 2.38 to 2.49 Å, 1 As at 2.65 Å and 1 S at 2.18 Å", "nearest_other_atom_there": "S at 3.10 Å", "nearest_Sc_there_had_they_not_moved": "2.02 to 2.53 Å"}, "by_the_learned_potential_alone": {"barrier_without_size_correction_eV": 0.52, "energies_along_the_limiting_hop_without_size_correction_eV": [0.01, 0.04, 0.09, 0.19, 0.38, 0.52, 0.49], "limiting_hop_bows_by_Å": 0.0}}, "structure": {"cell": {"a": 3.751, "c": 9.17}, "sites": [["Sc", "1a", 0, 0, 0], ["Sc", "2d", "1/3", "2/3", 0.3289], ["As", "1b", 0, 0, 0.5], ["S", "2d", "1/3", "2/3", 0.838]], "relaxed_in": "r²SCAN", "starting_structure": "a calculated one from the Open Quantum Materials Database"}, "ground_state": {"method": "r²SCAN", "program": "dft", "energy_above_hull_meV_per_atom": 13, "magnetic_order": "none"}, "notes_on_the_results": {"notes": ["As the potential relaxes it in this supercell, without DFT, the interstitial can rest in several forms. Form A is at (0.33, 0.67, 0.11), with 4 Sc at 2.36 to 2.41 Å and 4 S at 2.67 to 2.75 Å. Form B, which is 0.01 eV higher, is at (0.00, 0.00, 0.24), with 4 Sc at 2.40 Å, 1 As at 2.64 Å and 3 S at 2.71 Å. Form C, which is 0.45 eV higher, is at (0.00, 0.28, 0.50), with 1 As at 2.25 Å and 4 Sc at 2.39 to 2.67 Å (1 atom of As has moved 1.2 Å). Form D, which is 0.49 eV higher, is a pair of S atoms 2.17 Å apart, in place of one on a site of S.", "The barrier isn't corrected for the strain between the defect and its periodic copies, which is often worth 0.1 eV. The potential's correction, from a cell of 324 atoms (19.5 Å), wasn't applied, since not every form and saddle could be followed into that cell.", "On the potential's interstitial and saddle, r²SCAN found forces of 0.10 eV/Å (rms). Relaxing them in r²SCAN moved atoms by up to 0.05 Å. That took 1 step for the interstitial and 1 step for the saddle.", "Of 28 candidate hops, the potential has a finished band for 20. The search dropped 6 of the 28 beforehand, for lying over about 5 eV halfway or for sliding to another resting place. With no correction for the cell's size, it has the limiting hop's top at 0.52 eV. The lowest hops that this calculation left to the potential are one from form A to form D, in which 2 atoms move together, by 1.85 and 1.24 Å, with its top at 0.77 eV; one from form B to form C, of 2.55 Å along ⟨101⟩, at 0.82 eV; one from form C to form C, of 1.68 Å along a, at 0.87 eV. Those with no finished band include one from form A to form D, in which 2 atoms move, by 2.36 and 0.93 Å, whose roughly relaxed middle lies at 0.56 eV.", "Joining hops into one network in all three directions takes 0.95 eV, by a calculation that rests partly on structures which only the potential relaxed.", "In the supercell the potential has 0.58 eV for the saddle that limits its own easiest path, and on the same structures, with no atom moved, a second potential, PET-OMat, has 0.61 eV.", "The remaining notes are on the crystal's structure and ground state.", "Another structure of this formula, one from Alexandria in space group Immm, lies 7 meV per atom below the crystal."]}, "run_times": {"this_property": ["The learned potential PET-MAD, relaxations and nudged elastic bands for an interstitial's hops, then single points of the smaller cell in PET-OMat (55 atoms, at least 20 paths, minima and saddles relaxed again with 325 atoms): 2.5 h on 16 vCPUs (AMD EPYC).", "The learned potential PET-MAD, finite-difference Hessian to precondition DFT's steps, 6 runs (55 atoms): 54 to 61 s each on 4 vCPUs (AMD EPYC), summing to 5.7 min.", "r²SCAN single point, 14 runs (55 atoms, 4×4×4 k-mesh): 32 s to 2.1 min each on 16 vCPUs (AMD EPYC), summing to 15 min.", "Together these used 44 vCPU-hours."]}}